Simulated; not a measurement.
{"formula": "Ba3Pd3Al", "space_group": "Cmcm", "property": "relaxed structure and formation energy", "method": {"name": "r²SCAN", "program": "dft", "known_error": "On alloys and other crystals with few anions or none in our tests, it missed measured formation enthalpies by 0.05 eV per atom and volumes by 1.5% on average. Its competing phases and elements may have used any of our builds. Put on one zero, their energies agreed within 0.13 meV per atom in nine of ten, but about one magnetic run in fifty ended in another state."}, "notes": ["The hull is built from a list of measured and predicted phases of these elements, in the same method. Most of those were relaxed by a learned potential and then loosely by DFT, which in a few left the potential's cell as it was.", "In our tests the cohesive energies of 22 transition metals missed by 0.4 eV per atom on average, and a compound carries its elements' errors in proportion.", "The states at the Fermi level are averaged over about 0.1 eV.", "A label such as Ba1 counts that element's sites, in the structure's order.", "The formation energy is relative to bcc Ba, fcc Pd (ferromagnetic in r²SCAN, unlike the real metal; the moments lower that metal by about 10 meV per Pd atom) and fcc Al.", "Our list of phases has no other structure of this formula, so none was compared."], "structure": {"cell": {"a": 4.329, "b": 12.026, "c": 15.24}, "sites": [["Ba", "4c", 0, 0.002, 0.25], ["Ba", "8f", 0, 0.2759, 0.1069], ["Pd", "4c", 0, 0.6911, 0.25], ["Pd", "8f", 0, 0.4396, 0.5786], ["Al", "4a", 0, 0, 0]], "relaxed_in": "r²SCAN", "before_relaxation": {"source": "a guess, made by putting other elements into a known structure and scaling its cell", "space_group": "Cmcm", "cell": {"a": 4.538, "b": 11.77, "c": 15.056}, "sites": [["Ba", "4c", 0, 0.0059, 0.25], ["Ba", "8f", 0, 0.2839, 0.1062], ["Pd", "4c", 0, 0.6974, 0.25], ["Pd", "8f", 0, 0.4293, 0.5864], ["Al", "4a", 0, 0, 0]]}}, "values": {"formation_energy_eV_per_atom": -0.579, "energy_above_hull_meV_per_atom": 52, "cohesive_energy_eV_per_atom": 3.72, "band_gap_eV": 0.0, "states_at_fermi_level_per_eV_per_atom": 0.61, "unenhanced_sommerfeld_coefficient_mJ_per_K2_per_mol_of_atoms": 1.44, "density_g_per_cm3": 6.35, "volume_Å3_per_atom": 28.34, "magnetic_order": "none", "dimensions_of_bonding": 3, "is_polar": false, "nearest_neighbours_Å": {"Pd–Al": 2.58, "Pd–Pd": 2.8, "Ba–Pd": 3.14}, "neighbours": {"Ba1": "7 Pd (2 at 3.14, 4 at 3.46 and 1 at 3.74 Å), 2 Al at 3.81 Å and 6 Ba (2 at 3.95 and 4 at 4.10 Å)", "Ba2": "6 Pd (2 at 3.24, 2 at 3.40 and 2 at 3.45 Å), 3 Al (1 at 3.70 and 2 at 3.82 Å) and 5 Ba (1 at 3.95, 2 at 3.96 and 2 at 4.10 Å)", "Pd1": "2 Pd at 3.05 Å and 7 Ba (2 at 3.14, 4 at 3.24 and 1 at 3.74 Å)", "Pd2": "2 Al at 2.58 Å, 2 Pd at 2.80 and 3.05 Å and 6 Ba (2 at 3.40, 2 at 3.45 and 2 at 3.46 Å)", "Al": "4 Pd at 2.58 Å and 8 Ba (2 at 3.70, 2 at 3.81 and 4 at 3.82 Å)"}, "lowest_mixture_of_other_formulas": [{"formula": "BaPd2Al", "space_group": "Pmmn", "share_of_atoms": 0.571, "formation_energy_eV_per_atom": -0.765, "structure_is_from": "OQMD"}, {"formula": "Ba2Pd", "space_group": "R3m", "share_of_atoms": 0.429, "formation_energy_eV_per_atom": -0.452, "structure_is_from": "OQMD"}], "energy_above_that_mixture_meV_per_atom": 52}, "notes_on_the_results": {"notes": ["DFT reaches this structure both by itself and after a learned potential has taken the relaxation's first steps. No distortion of lower symmetry was looked for, except any that an order of spins or orbitals brings, so the crystal may be unstable against one.", "No lower state came from starting with parallel spins. The first, coarse run had moments, which died in the relaxation."]}, "run_times": {"relaxation_and_ground_state": ["The learned potential PET-MAD, first guess at the structure, which DFT may not use (14 atoms): 9 s on 4 vCPUs (AMD EPYC).", "r²SCAN single point, 3 runs (14 atoms): from 9 s (96 k-points, light settings) to 15 s (24 k-points, spin-polarised) on 4 vCPUs (AMD EPYC), summing to 37 s.", "r²SCAN single point, 3 runs (14 atoms): from 12 s (240 k-points) to 49 s (96 k-points, spin-polarised, light settings) on 16 vCPUs (Intel Xeon), summing to 75 s.", "r²SCAN relaxation, 4 runs (14 atoms, spin-polarised): from 31 s (120 k-points, 5 steps) to 71 s (40 k-points, 6 steps) on 16 vCPUs (Intel Xeon), summing to 3.0 min.", "r²SCAN single point with band energies (14 atoms, 180 k-points, bands at 130 k-points): 29 s on 16 vCPUs (Intel Xeon).", "Together these used 79 vCPU-minutes."]}}